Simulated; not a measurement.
{"material": "amorphous Zn₈₀Al₁₅In₅ oxide", "nominal_atomic_percent": {"Al": 7.14, "In": 2.38, "O": 52.38, "Zn": 38.1}, "how_its_cells_were_made": "The learned potential PET-MAD-S 1.6 cooled 6 melts of about 102 atoms (starting temperature 2300 to 2700 K) at 50 to 60 K/ps, with its pressure corrected to DFT's, to 45% of their starting temperature, and then to 300 K in a few ps. VASP, in r²SCAN+rVV10 without spin, then relaxed each glass's atoms and volume at 0 K. Springs kept the hot anions from pairing. So fast a quench leaves more disorder than a real glass has, and the composition may really crystallise or unmix.", "cell": "Number 2 of 6. One cell's values scatter about the glass's.", "atoms_in_the_cell": {"Al": 8, "In": 2, "O": 54, "Zn": 39}, "structure": {"method": "A learned potential's quench, last relaxed in r²SCAN+rVV10 by our DFT code.", "cubic_cell_side_angstrom": 10.696, "positions_angstrom": {"Al": [[8.67, 3.53, 1.28], [2.88, 1.08, 4.68], [1.39, 4.8, 7.9], [4.68, 5.84, 1.87], [2.16, 8.87, 4.8], [3.08, 2.34, 1.67], [4.06, 3.89, 7.76], [4.56, 8.05, 10.53]], "In": [[10.27, 10.05, 7.91], [7.24, 5.94, 10.56]], "O": [[2.91, 4.01, 1.17], [0.74, 6.09, 1.78], [6.22, 3.46, 3.18], [5.12, 2.56, 8.39], [8.32, 5.2, 1.74], [2.73, 7.77, 3.48], [6.27, 7.74, 10.27], [1.95, 5.97, 6.72], [6.21, 9.71, 7.3], [10.15, 6.04, 4.48], [1.11, 9.16, 0.75], [3.1, 0.27, 8.68], [3.49, 2.16, 3.42], [0.21, 1.27, 8.61], [2.46, 10.32, 3.73], [4.29, 9.41, 0.95], [3.19, 8.64, 6.17], [3.77, 8.34, 9.02], [4.78, 3.88, 6.12], [7.5, 4.95, 5.16], [10.22, 0.06, 3.43], [2.42, 3.35, 7.87], [5.57, 4.92, 0.64], [0.52, 8.67, 5.23], [8.88, 8.2, 2.01], [9.25, 6.05, 9.93], [4.26, 0.68, 5.7], [9.31, 10.56, 6.22], [1.09, 3.6, 3.82], [8.07, 1.74, 8.25], [9.44, 7.01, 7.15], [1.54, 1.21, 5.79], [0.84, 8.62, 8.53], [7.89, 8.27, 4.75], [1.42, 5.5, 9.49], [10.48, 4.26, 7.43], [7.47, 2.86, 0.17], [3.65, 6.81, 0.79], [8.88, 9.21, 9.34], [4.52, 1.71, 0.82], [9.47, 0.48, 0.57], [1.52, 1.5, 1.4], [5.93, 6.79, 2.71], [7.14, 4.98, 8.39], [6.86, 1.46, 5.35], [6.92, 10.59, 2.57], [6.3, 0.13, 9.98], [4.15, 5.4, 8.59], [3.85, 5.31, 3.36], [5.35, 9.08, 4.09], [9.47, 2.68, 5.53], [8.9, 2.56, 2.74], [5.22, 6.84, 6.14], [10.29, 3.38, 0.58]], "Zn": [[4.31, 6.92, 4.46], [6.23, 8.46, 5.82], [7.55, 0.41, 6.85], [0.21, 2.66, 2.47], [9.67, 9.18, 0.55], [9.7, 2.48, 7.48], [7.81, 2.95, 4.47], [2.21, 9.38, 9.65], [4.11, 9.91, 7.27], [5.7, 0.04, 1.12], [8.99, 5.31, 8.02], [1.97, 1.49, 7.66], [0.24, 1.64, 10.52], [9.52, 9.26, 4.6], [10.07, 7.51, 9.01], [1.07, 10.44, 2.24], [9.74, 6.59, 2.63], [6.22, 5.27, 6.63], [0.14, 5.2, 0.15], [3.5, 7.04, 7.46], [3.95, 9.21, 2.78], [3.19, 5.15, 10.27], [8.53, 6.58, 5.45], [6.91, 9.14, 9.07], [5.89, 0.21, 4.29], [8.67, 0.63, 2.39], [1.98, 4.92, 2.78], [10.47, 1.12, 5.05], [7.08, 8.46, 2.89], [8.06, 0.94, 10.06], [6.9, 3.16, 8.96], [7.03, 5.29, 3.28], [5.83, 3.09, 1.3], [5.4, 2.01, 6.48], [10.5, 4.25, 5.09], [4.54, 3.66, 4.18], [1.92, 7.59, 1.6], [4.59, 1.08, 9.59], [0.47, 6.97, 6.09]]}}, "density": {"method": "The volume that VASP's r²SCAN+rVV10 gave after the learned potential's quench.", "known_error": "It was 4% from the measured density (root mean square) in 45 oxide glasses and dense films.", "g_per_cm3": 5.24}, "thermal_conductivity": {"method": "Calculated by the harmonic theory of Allen and Feldman, in r²SCAN+rVV10 without spin, by our plane-wave PAW DFT code. That relaxed the cell's atoms again at its volume, to 0.003 eV/Å, and found its force constants by perturbation theory, at 500 eV and Γ. They were interpolated to 4×4×4 wavevectors, with the long-ranged forces of the Born charges. A mode's diffusivity sums its couplings to the others by the heat flux, and we gave that sum's delta function a Gaussian's standard deviation of 1 meV, which is four spacings of the lower half of the modes. The modes have Bose–Einstein statistics, and the structure is frozen at every temperature. Anharmonicity, the long free paths of sound waves, any electrons' heat and a film's interfaces are left out.", "known_error": "It usually reads low, and it failed its check on films. For about 55 bulk oxide glasses at room temperature, it gave a median 0.8 of the measured value, and 0.65 to 1.1 for eight in ten. About a quarter of those were measured as diffusivities, which we multiplied by our own heat capacities. For 19 oxide and nitride films the median was 0.8 too, but that range was 0.5 to 1.6, and it predicted the changes between one laboratory's films no better than assuming none. In–Zn and In–Ga–Zn oxides read 0.45 to 0.75, and no oxide of Hf or Zr could be checked. Other temperatures are nearly unchecked, and the cold values can be much lower still, as Si₃N₄'s was at 100 K.", "at_300_k_w_per_m_k": 0.737, "along_x_y_and_z_at_300_k_w_per_m_k": [0.767, 0.718, 0.727], "by_temperature_w_per_m_k": {"100 K": 0.443, "150 K": 0.564, "200 K": 0.645, "250 K": 0.7, "300 K": 0.737, "400 K": 0.783, "500 K": 0.808, "600 K": 0.823}}, "dielectric_response": {"method": "Perturbation theory in r²SCAN+rVV10 by our DFT code, on a shifted 2×2×2 mesh, with the ions' part from the harmonic modes at Γ. One soft mode can dominate that part in a cell.", "known_error": "These weren't themselves checked against measurements. In 356 oxide cells both constants were a median 2% above those of a method in VASP, whose static constant erred by about 25% against measured oxides. That one was 1.6 to 1.8 times too high for five of nine films with much La or Zr, and only 0.4 to 0.6 of the four highest measured constants, those of Nb₂O₅, SrTa₂O₆, LaLuO₃ and a bismuth borate.", "electronic_dielectric_constant": 3.96, "static_dielectric_constant": 12.4, "mean_born_charges_e": {"Al": 2.66, "In": 3.04, "O": -2.01, "Zn": 2.08}}, "run_times": ["r²SCAN+rVV10 relaxation, perturbation theory with a field and Allen–Feldman sums in our DFT code (103 atoms): 769 s on 16 vCPUs (AMD EPYC)."]}